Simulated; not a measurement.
{"material": "amorphous Sb₂₁Se₇₉", "family": "selector and phase-change alloys", "design": {"base": "Se", "second": "Sb", "second_percent": 21, "third": null, "third_percent": 0, "fourth": null, "fourth_percent": 0}, "nominal_atomic_percent": {"Sb": 21.0, "Se": 79.0}, "method": "One cell of this glass. A learned potential (a NEP) made a melt of about 100 atoms at 1400 K. The DFT code then cooled it on r²SCAN+rVV10's own forces, from 1200 to 300 K at 14 K/ps under 0.3 GPa, at Γ, with large-core PAW datasets, a cutoff of 300 eV, a smearing of 0.15 eV, steps of 10 fs and a loose convergence of the electrons. It then relaxed the atoms and the volume at 0 K, with its usual datasets. One cell's values scatter about the glass's. The load was chosen to bring six trial glasses near their measured densities when a learned potential cooled them. So fast a quench leaves more disorder than a real glass has, and the composition may really crystallise or unmix. The DFT code calculated the cells in r²SCAN+rVV10 at Γ, without spin. A cell counts as relaxed if no force is over 0.15 eV/Å. A learned potential proposes how the ions follow a strain or a field, and directions in which it slides are pinned. That can leave one cell's modulus a fifth too high. The moduli are Voigt's averages, an upper bound. Neighbours are counted within 0.4 Å of the sum of their covalent radii but not across four-membered rings, and their means are over the atoms. The mean bond length averages each kind of bond's median. The formation energy is from the elements' crystals, in the same build and at the same cutoff but on their own k-meshes, with no correction. The electrons' responses are plain r²SCAN's. ε∞ and the Born charges are by perturbation theory, on a shifted 2×2×2 mesh. The spectrum is the DFT code's, of independent electrons on a 2×2×2 mesh, with the empty bands raised by HSE06's shift. Tauc's line is fitted where α is 100,000 to 400,000 per cm. The index is at 1550 nm, from that spectrum alone. The index leaves out the defects' absorption, below the Tauc gap or under 0.25 eV in r²SCAN. From that cut up to the foot of the range of Tauc's fit, or to 0.2 eV above the cut if that is higher, ε₂ is capped by a curve of Tauc's form, (1 − cut/E)², which is scaled to meet the spectrum there, so that ε₂ falls to zero with no step. That shape is a choice. The cut, and the share of ε₂ that the cap keeps, are the whole glass's. A nearly gapless cell's index can be a fifth from the others'.", "check_against_measurements": "None of these values has been checked against measurements.", "atoms_in_the_cell": {"Sb": 22, "Se": 82}, "density_g_per_cm3": 4.673, "youngs_modulus_gpa": null, "mean_coordination": 2.231, "mean_bond_length_angstrom": 2.512, "formation_energy_ev_per_atom": -0.049, "static_dielectric_constant": 16.037, "refractive_index": 2.888, "tauc_gap_ev": 1.446, "bulk_modulus_gpa": null, "shear_modulus_gpa": null, "electronic_dielectric_constant": 8.569, "hse06_gap_between_levels_at_gamma_ev": 1.466, "failures": [], "structure_relaxed_by_dft": {"cubic_cell_side_angstrom": 14.817, "positions_angstrom": {"Sb": [[2.999, 2.826, 12.268], [3.882, 12.621, 6.381], [4.762, 1.638, 7.135], [13.476, 0.791, 0.416], [0.928, 10.89, 0.212], [6.962, 1.12, 12.315], [4.115, 8.814, 3.799], [2.302, 1.237, 3.146], [2.405, 13.786, 9.64], [13.462, 7.902, 1.634], [9.933, 1.941, 3.271], [11.084, 8.744, 12.821], [0.031, 6.719, 6.811], [9.823, 13.372, 5.134], [7.592, 7.73, 11.937], [2.714, 6.795, 10.768], [3.658, 14.183, 0.318], [6.33, 14.037, 3.26], [2.22, 6.053, 14.349], [13.713, 4.246, 14.691], [6.986, 3.887, 4.514], [11.209, 12.525, 11.388]], "Se": [[12.51, 4.388, 8.832], [10.612, 12.589, 8.845], [3.094, 13.585, 2.871], [7.272, 11.505, 14.792], [0.888, 5.946, 9.157], [12.034, 11.474, 2.464], [14.316, 14.049, 13.299], [3.278, 10.428, 11.865], [5.084, 9.753, 9.322], [8.867, 13.404, 2.754], [13.523, 12.016, 14.173], [5.293, 1.366, 0.847], [8.543, 2.754, 9.753], [10.171, 3.584, 13.767], [14.641, 0.625, 3.816], [10.989, 5.255, 2.645], [1.618, 9.136, 10.725], [4.113, 6.291, 3.046], [14.448, 1.88, 10.79], [12.519, 3.432, 2.492], [13.993, 14.626, 7.816], [12.891, 9.828, 9.051], [6.081, 6.442, 1.686], [4.771, 13.007, 8.828], [0.785, 4.972, 1.46], [10.674, 0.052, 8.394], [7.364, 0.647, 0.048], [12.964, 7.65, 9.9], [2.199, 12.495, 11.952], [5.153, 7.421, 9.769], [6.946, 4.552, 7.138], [13.346, 11.006, 11.057], [0.416, 10.422, 2.742], [9.234, 9.13, 8.679], [11.588, 11.438, 4.784], [1.897, 1.363, 0.543], [12.53, 2.924, 7.003], [6.188, 12.095, 12.791], [5.913, 8.48, 0.562], [9.024, 7.747, 14.061], [1.532, 11.75, 8.269], [7.246, 7.356, 4.738], [5.587, 12.003, 1.566], [10.252, 7.541, 6.965], [5.928, 9.804, 7.069], [5.277, 8.046, 13.171], [14.687, 8.659, 14.254], [13.872, 14.479, 10.258], [14.265, 12.415, 7.266], [4.189, 4.33, 13.944], [2.792, 0.199, 6.24], [9.122, 4.349, 8.093], [7.55, 13.521, 11.515], [12.13, 6.323, 0.016], [4.494, 3.286, 5.159], [14.811, 2.572, 6.487], [10.944, 0.048, 0.195], [2.955, 2.811, 8.617], [12.411, 3.048, 10.789], [10.042, 4.235, 4.633], [10.458, 1.3, 13.079], [6.397, 12.957, 5.624], [3.113, 8.751, 6.251], [11.282, 9.416, 1.544], [9.525, 10.68, 12.032], [0.54, 5.152, 12.621], [1.935, 8.588, 2.466], [0.41, 4.06, 4.676], [11.518, 0.49, 4.668], [7.908, 4.203, 13.83], [1.968, 5.602, 5.563], [0.796, 9.113, 6.181], [8.385, 0.685, 8.68], [14.131, 13.853, 2.168], [9.489, 8.372, 5.029], [6.473, 7.121, 6.922], [7.822, 1.515, 4.966], [10.819, 7.091, 10.786], [7.394, 5.085, 11.729], [4.293, 3.905, 10.229], [4.422, 0.604, 12.224], [8.188, 10.657, 7.388]]}}, "notes_on_the_results": {"why_null": "Values of youngs_modulus_gpa, bulk_modulus_gpa and shear_modulus_gpa that aren't known to be sound are left out."}, "run_times": ["melt and quench on a learned NEP in LAMMPS, and an anneal on PET-MAD-S 1.6, of which only 4 hot melts are used here, 6 runs (97 to 104 atoms): 848 to 948 s each on 4 vCPUs (AMD EPYC).", "r²SCAN+rVV10 dynamics in the DFT code, for one of a quench's four stages, 16 runs (97 to 104 atoms): 2,321 to 7,985 s each on 16 vCPUs (AMD EPYC, Intel Xeon).", "r²SCAN+rVV10 relaxation, 4 runs (97 to 104 atoms): 176 to 842 s each on 8 vCPUs (Intel Xeon).", "r²SCAN+rVV10 elastic constants in the DFT code, with the ions' moves proposed by the learned potential PET-MAD-S 1.6, 4 runs (97 to 104 atoms): 171 to 510 s each on 16 vCPUs (AMD EPYC, Intel Xeon).", "r²SCAN optical spectrum and HSE06 levels in the DFT code, 4 runs (97 to 104 atoms): 176 to 381 s each on 16 vCPUs (Intel Xeon).", "r²SCAN response to a field in the DFT code, 4 runs (97 to 104 atoms): 479 to 2,306 s each on 16 vCPUs (Intel Xeon).", "r²SCAN+rVV10 force constants in the DFT code, along moves proposed by the learned potential PET-MAD-S 1.6, 4 runs (97 to 104 atoms): 194 to 1,966 s each on 16 vCPUs (AMD EPYC, Intel Xeon)."]}